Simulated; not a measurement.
{"formula": "NaCo(SO4)2", "space_group": "C2/m", "property": "band gap", "method": {"name": "HSE06, without phonons or spin–orbit coupling", "program": "dft", "known_error": "In our tests on 44 magnetic insulators of 3d metals, HSE06 missed the measured gap, mostly an edge of absorption, by 0.7 eV on average, and was usually too wide."}, "notes": ["Whether the gap is direct is judged in the zone of the magnetic cell, which is twice as large as the crystal's primitive cell and folds its bands.", "The remaining notes are on the crystal's structure and ground state.", "r²SCAN+U can choose the wrong magnetic order, or give one to a crystal that really has none."], "structure": {"cell": {"a": 7.946, "b": 5.191, "c": 7.025, "beta": 92.21}, "sites": [["Na", "2a", 0, 0, 0], ["Co", "2c", 0, 0, 0.5], ["S", "4i", 0.361, 0, 0.719], ["O", "4i", 0.2423, 0, 0.5505], ["O", "4i", 0.2813, 0, 0.8995], ["O", "8j", 0.0294, 0.2665, 0.2954]], "relaxed_in": "r²SCAN+U (U = 2.3 eV on Co)", "starting_structure": "a calculated one, made by putting other elements into a structure from the Materials Project or the Crystallography Open Database and relaxing it with the learned potential PET-OMat"}, "values": {"band_gap_eV": 2.24, "gap_type": "indirect", "least_direct_gap_eV": 2.28, "sizes_of_the_largest_moments_within_atomic_spheres_μB": {"Co": 3.14}}, "ground_state": {"method": "r²SCAN+U", "program": "dft", "energy_above_hull_meV_per_atom": 13, "band_gap_eV": 0.92, "magnetic_order": "antiferromagnetic", "kind_of_order_is_decided_in_this_method": false}, "run_times": {"this_property": ["HSE06 single point with band energies (24 atoms, 30 k-points, bands at 7 k-points, spin-polarised): 1.9 min on 16 vCPUs (Intel Xeon)."]}}